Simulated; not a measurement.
{"formula": "Ag2WSe4", "space_group": "I-42m", "property": "refractive index and optical absorption", "method": {"name": "r²SCAN+rVV10 by independent particles, moved to HSE06's gap, without excitons, local fields, phonons or spin–orbit coupling", "program": "dft", "known_error": "In our tests on 54 crystals with direct gaps over 1.2 eV, it missed the refractive index measured below the gap by 3% on average, while Abbe numbers were about a quarter too high, and absorption near the edge was often only half the measured."}, "notes": ["Local fields would lower the index and the absorption most for light polarised perpendicular to its layers. In our tests on four layered semiconductors, that index less the one within the layers was 0.2 to 0.6 too high, so a large birefringence may be half the real one, and a small one many times too small or of the wrong sign. If p, d or f levels of W form a band edge, spin–orbit coupling mixes them, which can brighten a weak or forbidden transition, though not one that parity forbids.", "The onsets share the error of HSE06's gap. In our tests on nine compounds of Cu with an early transition metal, HSE06 was usually too wide, by 0.3 eV on average, and in two such oxides of Ag it was within 0.25.", "Coordinates of k are in the reciprocal axes of the conventional cell.", "The remaining notes are on the crystal's structure and ground state.", "r²SCAN+rVV10 puts Cu's and Ag's filled d levels too high, so such a compound's gap is typically 0.6 to 1.1 eV too narrow, and can close."], "structure": {"cell": {"a": 5.991, "c": 10.372}, "sites": [["Ag", "4c", 0, 0.5, 0], ["W", "2a", 0, 0, 0], ["Se", "8i", 0.218, 0.218, 0.1437]], "relaxed_in": "r²SCAN+rVV10", "starting_structure": "a calculated one, made by putting other elements into a structure from the Materials Project or the Crystallography Open Database and relaxing it with the learned potential PET-OMat"}, "values": {"refractive_index_at_long_wavelengths": 2.8, "electronic_permittivity": 7.85, "refractive_index_at_589_nm": 3.74, "refractive_index_at_589_nm_by_polarisation": {"across c": 3.58, "along c": 4.03}, "birefringence_at_long_wavelengths": 0.002, "birefringence_at_589_nm": 0.447, "abbe_number": null, "onset_of_direct_absorption_at_1_per_μm_eV": 2.13, "onset_above_band_gap_eV": 0.43, "onset_of_direct_absorption_at_10_per_μm_eV": 2.19, "direct_absorption_at_589_nm_per_μm": 0.39, "efficiency_of_an_ideal_solar_cell_0.5_μm_thick_by_direct_absorption_percent": 15.6}, "ground_state": {"method": "r²SCAN+rVV10", "program": "dft", "energy_above_hull_meV_per_atom": 94, "magnetic_order": "none"}, "notes_on_the_results": {"notes": ["Every transition is moved up by 0.54 eV, which makes the least direct gap 2.01 eV, as in HSE06. The band gap in HSE06 is 1.69 eV, and without phonons nothing is absorbed between the two.", "The transition across r²SCAN+rVV10's least direct gap, at the zone-boundary point k = (0.5, 0.5, 0), is forbidden or nearly so: its Kane energy 2|p|²/m is under 0.01 eV. The first transition at that point whose mean Kane energy is 1 eV or more lies 1.15 eV higher.", "Up to 9 eV, the mean ε₂, smoothed, has 6 peaks, of which the lowest in energy and the most prominent are 8.0 at 2.5 eV, 8.4 at 3.2 eV, 8.1 at 5.6 eV and 5.9 at 7.3 eV.", "Light of 589 nm lies above the direct gap, so the index there is the real part of a complex one, which we haven't tested and which can change fast with the wavelength. The mean index doesn't rise from 656 nm to 486, where it is 3.30 and 3.12, so it has no Abbe number.", "Sunlight (AM1.5G) offers 22.7 mA/cm² above the band gap of 1.69 eV, of which a film 500 nm thick on a mirror, with no reflection at its front, absorbs 12.3 by direct transitions. With only the radiative loss of a perfect absorber with that gap, a film's efficiency would be 15.6%. With so indirect a gap a real film also absorbs with a phonon's help, as silicon does, and could be far more efficient.", "Spin–orbit coupling, which is left out, narrows the band gap by 0.05 eV, but hardly changes the least direct one."]}, "run_times": {"this_property": ["HSE06 single point with band energies (7 atoms, 75 k-points, bands at 6 k-points): 30 s on 16 vCPUs (AMD EPYC).", "r²SCAN+rVV10 single point with independent-particle optics, 2 runs (7 atoms, 5×5×5 k-mesh): 26 s (1 k-point for the optics, 17 empty bands) and 2.1 min (39 empty bands) on 4 vCPUs (AMD EPYC).", "Together these used 18 vCPU-minutes."]}}